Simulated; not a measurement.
{"material": "amorphous SiO₂/largely crystalline HfO₂ with an oxide layer of 75% Sc and 25% Ba", "family": "dipole layers between amorphous silica and largely crystalline hafnia", "design": {"dopant": "Ba", "codopant": "Sc", "share": 75}, "added_cations_1e14_per_cm2": {"Ba": 1.81, "Sc": 5.44}, "method": "Learned potentials made this structure. NEP89 quenched the two films, and PET-MAD relaxed them, and then, with every mass set to 25 u, melted the middle of the stack at 5000 K, held it at 3200 K for 4.5 ps, cooled it to 1400 K in 9 ps and then to 100 K, and relaxed it. r²SCAN at 500 eV (PAW, Γ point, dipole correction) then relaxed it for up to 12 steps, towards 0.12 eV/Å. Atoms tagged 0 stayed where the potentials put them, and those tagged 2 moved as one body. The undoped stacks' and crystalline oxides' values were calculated beforehand in the DFT code, with the same PAW files. A threshold shift is the vacuum step of a blank, which is the same stack with a layer of HfO₂, less this stack's.", "check_against_measurements": "This method missed its check: for six elements, differences between mean shifts were 0.32 V off, where 0.25 was allowed and predicting no change gives 0.44. That supports a large change's direction, and not its size. The other quantities are unchecked. No measured shift was compared for Ba. Measured with Sc alone, in other stacks: −0.05 V for a whole film of its oxide, with fixed charge taken out (Adachi et al., ECS Transactions 11(4), 157, 2007).", "limits": "There is no silicon channel, gate metal or fixed charge, and the layer was put at the interface by hand. The potentials have no explicit long-range electrostatics. PET-MAD's energies favour large dipoles more than r²SCAN's do, so it probably exaggerates differences between layers. The slab's free faces can set its gap. The melt's height is fixed by an assumed volume for each oxide, which the added thickness mostly repeats.", "note": "This is one small glass. Its step scatters from glass to glass by 0.6 to 1.2 V, depending on the layer, so only the mean of many is a prediction. A state's shares are as the DFT code divides it among the atoms, and another division would give other shares.", "zero_of_the_shifts": "The blank only adds HfO₂ to HfO₂, which should shift nothing, yet its vacuum step lies 0.26 ± 0.05 V from that of the stack with no layer, for an unknown cause. So the zero of these shifts is unsure by about that much, and those from the blank were mostly more negative than the measured ones.", "threshold_shift_of_all_cells_V": {"mean": -0.555, "standard_error": 0.081, "cells": 128, "mean_from_the_stack_with_no_layer": -0.291}, "r2SCAN": {"vacuum_step_hafnia_less_silica_eV": -0.828, "slab_gap_eV": 4.161, "highest_filled_state_shares": {"O": 0.94, "Si": 0.0, "Hf": 0.03, "Sc": 0.02, "Ba": 0.01}, "lowest_empty_state_shares": {"O": 0.38, "Si": 0.0, "Hf": 0.46, "Sc": 0.15, "Ba": 0.0}, "threshold_shift_V": -0.791, "largest_force_left_eV_per_angstrom": 0.099, "dopants": {"Ba": {"effective_coordination_number": 4.28, "oxygen_bond_angstrom": 2.688, "share_of_its_oxygens_on_Si": 0.62, "share_of_its_oxygens_on_Hf": 0.25}, "Sc": {"effective_coordination_number": 4.33, "oxygen_bond_angstrom": 2.039, "share_of_its_oxygens_on_Si": 0.48, "share_of_its_oxygens_on_Hf": 0.48}}, "Si_O_Si_bridges": 43, "oxygens_on_one_Si": 10, "O_O_bonds": 0}, "structure_from_the_learned_potentials": {"cell_angstrom": [10.5, 10.5, 29.0], "elements": "O O O O O O Si Si O Si Si O Si Si O O O Si O O O O O Si O Si O O O O O O Si O O Si Si Si O Si O O O O Si O O O Si O O Si Si Si O Si O O O Si O Si O O O Si O O O Si O O O Hf O Hf O O Hf O O O O O Hf Hf O O O O O O Hf O Hf O O O O Hf O O O O O O Hf Hf Hf Hf O O Hf O O O Hf Hf O O O Hf O O O Hf Hf Hf O Hf O O O Hf Hf O O Hf O O O O O Hf O O O Sc Sc O Sc O Sc Ba O O Sc O O Ba O O Sc", "tags": "0100101101011100000011111000011001011101100101010000111000100011111111112112211222121222121121121111222111121211222221222121222221211211121121111111111111111111111", "positions_angstrom": [[6.141, 8.973, 7.343], [10.369, 4.231, 11.731], [9.391, 1.949, 9.103], [10.166, 5.298, 6.297], [1.15, 7.713, 9.822], [6.963, 2.756, 8.456], [8.331, 3.218, 9.235], [3.119, 9.753, 12.86], [1.742, 6.793, 5.525], [4.404, 8.612, 10.454], [8.683, 5.002, 6.903], [8.715, 0.51, 11.134], [8.749, 4.533, 11.912], [5.947, 6.439, 14.35], [5.403, 3.307, 6.498], [3.148, 7.397, 7.702], [1.824, 9.548, 8.026], [3.17, 6.574, 6.297], [3.683, 3.306, 8.476], [4.172, 9.455, 9.092], [6.689, 10.483, 12.886], [8.388, 4.015, 13.399], [2.103, 6.285, 11.873], [2.919, 3.866, 9.817], [3.17, 9.017, 11.403], [0.199, 6.823, 6.048], [8.494, 9.266, 6.619], [4.538, 7.1, 5.569], [6.724, 8.22, 5.048], [9.242, 10.122, 13.462], [1.974, 3.69, 13.26], [7.877, 6.436, 6.682], [0.592, 8.653, 8.613], [1.979, 2.913, 10.718], [10.077, 9.801, 9.097], [9.021, 0.426, 9.561], [2.15, 6.567, 10.327], [8.098, 10.015, 12.248], [7.638, 0.006, 8.857], [7.105, 7.276, 11.64], [3.892, 6.974, 10.102], [3.407, 5.007, 6.549], [8.854, 4.558, 8.477], [2.066, 5.216, 9.415], [5.357, 8.448, 5.986], [8.418, 6.122, 11.874], [4.016, 9.436, 6.328], [7.263, 5.937, 15.198], [8.147, 7.855, 5.837], [7.968, 3.675, 6.218], [6.979, 1.038, 6.51], [7.304, 10.127, 7.331], [5.418, 0.96, 13.379], [5.045, 5.683, 9.951], [8.184, 8.53, 11.652], [4.506, 4.257, 7.464], [0.11, 7.644, 7.449], [5.345, 5.358, 8.378], [6.361, 6.093, 10.69], [3.329, 9.028, 7.777], [9.567, 7.525, 5.069], [6.842, 2.643, 6.846], [8.027, 3.632, 10.753], [0.351, 1.744, 12.602], [5.852, 5.657, 18.052], [0.206, 0.439, 13.583], [6.989, 9.178, 16.389], [6.409, 7.352, 13.135], [4.196, 4.49, 10.684], [1.025, 3.133, 12.069], [3.991, 0.627, 12.616], [5.134, 7.179, 15.549], [10.39, 3.532, 23.95], [3.407, 9.128, 18.524], [6.905, 5.262, 20.318], [10.388, 10.222, 22.425], [5.139, 9.104, 22.137], [0.068, 2.382, 19.709], [5.276, 6.633, 19.829], [5.138, 6.382, 21.938], [5.139, 3.852, 22.128], [6.887, 3.533, 23.948], [3.323, 2.448, 20.292], [8.638, 9.108, 22.132], [4.946, 1.324, 19.878], [6.888, 4.971, 22.418], [10.391, 6.338, 23.89], [10.386, 1.089, 23.902], [8.587, 5.284, 18.072], [1.638, 9.102, 22.133], [10.188, 5.208, 20.286], [2.296, 2.262, 18.065], [1.638, 7.63, 23.522], [3.399, 10.419, 20.273], [3.356, 3.88, 18.617], [8.639, 3.857, 22.136], [6.92, 3.251, 16.168], [1.684, 7.533, 17.999], [0.037, 3.775, 16.556], [6.874, 9.355, 18.616], [5.146, 1.131, 21.941], [8.638, 6.385, 21.935], [3.386, 8.778, 23.952], [10.03, 8.688, 16.348], [10.372, 7.653, 19.832], [8.807, 10.432, 18.114], [6.898, 3.914, 17.949], [1.638, 2.383, 23.527], [8.54, 6.53, 19.825], [5.138, 7.632, 23.525], [1.513, 4.845, 18.665], [0.038, 0.793, 15.148], [10.391, 4.969, 22.419], [3.389, 6.336, 23.894], [1.643, 6.38, 21.936], [10.387, 8.78, 23.949], [3.388, 10.217, 22.424], [0.007, 8.925, 18.286], [6.888, 6.339, 23.893], [6.889, 8.781, 23.951], [8.64, 1.137, 21.941], [1.726, 1.229, 19.753], [1.64, 3.85, 22.132], [1.61, 10.18, 18.353], [3.39, 3.53, 23.949], [3.39, 4.968, 22.419], [8.638, 7.635, 23.52], [5.14, 2.385, 23.523], [3.391, 1.088, 23.893], [8.897, 1.159, 19.818], [1.635, 1.13, 21.944], [6.943, 0.32, 20.158], [3.567, 5.219, 20.198], [6.889, 10.223, 22.426], [10.166, 3.964, 18.434], [10.419, 10.377, 20.268], [5.328, 8.027, 18.211], [8.639, 2.384, 23.527], [5.066, 0.006, 18.332], [8.284, 7.83, 18.206], [6.893, 1.09, 23.901], [3.524, 4.828, 16.895], [5.303, 2.938, 18.721], [1.614, 6.474, 19.797], [5.817, 2.469, 13.109], [5.887, 8.452, 10.924], [8.302, 2.769, 18.808], [6.837, 7.004, 16.905], [3.083, 6.722, 16.364], [1.548, 10.074, 13.244], [4.943, 9.325, 15.54], [3.873, 8.844, 13.912], [6.646, 3.722, 14.302], [10.0, 5.641, 14.97], [3.401, 7.67, 19.919], [5.141, 0.691, 14.947], [3.03, 5.376, 13.326], [3.359, 8.856, 16.573], [2.111, 6.189, 14.809], [2.09, 2.337, 15.614], [5.09, 5.162, 13.838], [6.862, 7.942, 20.209], [8.898, 10.093, 15.882]]}, "structure_after_r2SCAN": {"cell_angstrom": [10.5, 10.5, 29.0], "elements": "O O O O O O Si Si O Si Si O Si Si O O O Si O O O O O Si O Si O O O O O O Si O O Si Si Si O Si O O O O Si O O O Si O O Si Si Si O Si O O O Si O Si O O O Si O O O Si O O O Hf O Hf O O Hf O O O O O Hf Hf O O O O O O Hf O Hf O O O O Hf O O O O O O Hf Hf Hf Hf O O Hf O O O Hf Hf O O O Hf O O O Hf Hf Hf O Hf O O O Hf Hf O O Hf O O O O O Hf O O O Sc Sc O Sc O Sc Ba O O Sc O O Ba O O Sc", "tags": "0100101101011100000011111000011001011101100101010000111000100011111111112112211222121222121121121111222111121211222221222121222221211211121121111111111111111111111", "positions_angstrom": [[6.141, 8.973, 7.343], [10.523, 4.221, 11.626], [9.391, 1.949, 9.103], [10.166, 5.298, 6.297], [1.215, 7.734, 9.834], [6.963, 2.756, 8.456], [8.338, 3.216, 9.242], [3.449, 9.837, 12.935], [1.742, 6.793, 5.525], [4.53, 8.642, 10.448], [8.683, 5.002, 6.903], [8.746, 0.503, 11.145], [8.913, 4.52, 11.883], [6.23, 6.371, 14.339], [5.403, 3.307, 6.498], [3.148, 7.397, 7.702], [1.824, 9.548, 8.026], [3.17, 6.574, 6.297], [3.683, 3.306, 8.476], [4.172, 9.455, 9.092], [6.98, 10.386, 13.104], [8.695, 4.002, 13.395], [2.25, 6.321, 11.936], [3.0, 3.887, 9.845], [3.394, 9.086, 11.489], [0.199, 6.823, 6.048], [8.494, 9.266, 6.619], [4.538, 7.1, 5.569], [6.724, 8.22, 5.048], [9.609, 10.021, 13.37], [2.048, 3.714, 13.318], [7.877, 6.436, 6.682], [0.592, 8.653, 8.613], [2.136, 2.902, 10.767], [10.077, 9.801, 9.097], [9.022, 0.428, 9.569], [2.221, 6.601, 10.386], [8.333, 9.961, 12.308], [7.638, 0.006, 8.857], [7.241, 7.255, 11.598], [3.971, 7.01, 10.118], [3.407, 5.007, 6.549], [8.854, 4.558, 8.477], [2.142, 5.242, 9.481], [5.357, 8.448, 5.986], [8.525, 6.084, 11.798], [4.016, 9.436, 6.328], [7.594, 5.873, 15.109], [8.147, 7.855, 5.837], [7.968, 3.675, 6.218], [6.979, 1.038, 6.51], [7.304, 10.127, 7.331], [5.765, 0.986, 13.48], [5.111, 5.714, 9.949], [8.334, 8.496, 11.662], [4.506, 4.257, 7.464], [0.11, 7.644, 7.449], [5.345, 5.358, 8.378], [6.458, 6.111, 10.628], [3.329, 9.028, 7.777], [9.567, 7.525, 5.069], [6.842, 2.643, 6.846], [8.109, 3.612, 10.776], [0.483, 1.741, 12.562], [6.57, 5.558, 18.123], [0.459, 0.461, 13.574], [7.519, 9.118, 16.426], [6.525, 7.292, 13.081], [4.289, 4.514, 10.698], [1.154, 3.144, 12.082], [4.352, 0.69, 12.676], [5.55, 7.181, 15.572], [11.1, 3.406, 24.022], [4.109, 9.025, 18.64], [7.605, 5.112, 20.374], [11.098, 10.096, 22.497], [5.849, 8.978, 22.21], [0.756, 2.248, 19.853], [5.938, 6.49, 19.901], [5.848, 6.256, 22.01], [5.849, 3.726, 22.2], [7.597, 3.407, 24.02], [4.023, 2.351, 20.339], [9.348, 8.982, 22.204], [5.654, 1.234, 19.955], [7.598, 4.845, 22.491], [11.101, 6.212, 23.962], [11.096, 0.963, 23.974], [9.35, 5.112, 18.169], [2.348, 8.976, 22.205], [10.898, 5.101, 20.372], [2.956, 2.195, 18.11], [2.348, 7.504, 23.594], [4.1, 10.322, 20.351], [4.056, 3.797, 18.633], [9.349, 3.731, 22.208], [7.614, 3.255, 16.24], [2.372, 7.464, 18.1], [0.713, 3.541, 16.675], [7.527, 9.21, 18.713], [5.856, 1.005, 22.013], [9.348, 6.259, 22.008], [4.096, 8.652, 24.024], [10.713, 8.688, 16.453], [11.003, 7.534, 19.842], [9.43, 10.276, 18.216], [7.629, 3.828, 18.061], [2.348, 2.257, 23.599], [9.21, 6.404, 19.854], [5.848, 7.506, 23.597], [2.21, 4.748, 18.753], [0.263, 0.825, 15.134], [11.101, 4.843, 22.491], [4.099, 6.21, 23.966], [2.353, 6.254, 22.008], [11.097, 8.654, 24.021], [4.098, 10.091, 22.496], [0.734, 8.873, 18.366], [7.598, 6.213, 23.965], [7.599, 8.655, 24.023], [9.35, 1.011, 22.013], [2.436, 1.147, 19.829], [2.35, 3.724, 22.204], [2.314, 10.116, 18.426], [4.1, 3.404, 24.021], [4.1, 4.842, 22.491], [9.348, 7.509, 23.593], [5.85, 2.259, 23.595], [4.101, 0.962, 23.965], [9.577, 1.022, 19.916], [2.345, 1.004, 22.016], [7.635, 0.18, 20.257], [4.288, 5.091, 20.253], [7.599, 10.097, 22.498], [10.894, 3.802, 18.557], [11.112, 10.24, 20.322], [5.94, 7.902, 18.304], [9.349, 2.258, 23.6], [5.76, -0.102, 18.436], [8.801, 7.624, 18.167], [7.603, 0.964, 23.973], [4.188, 4.887, 16.997], [6.008, 2.839, 18.779], [2.277, 6.366, 19.88], [6.266, 2.453, 13.186], [6.034, 8.474, 10.859], [9.0, 2.607, 18.883], [7.285, 6.968, 16.874], [3.575, 6.706, 16.412], [1.907, 10.237, 13.353], [5.441, 9.343, 15.523], [4.192, 8.931, 13.995], [7.041, 3.717, 14.434], [10.431, 5.297, 15.098], [4.063, 7.556, 20.035], [5.413, 0.778, 15.052], [3.261, 5.334, 13.333], [3.981, 8.856, 16.679], [2.515, 6.104, 14.901], [2.601, 2.045, 15.648], [5.334, 5.088, 13.921], [7.549, 7.814, 20.283], [9.426, 9.994, 16.058]]}, "run_times": ["melt and quench of 2 cells with the learned potential PET-MAD, 64 runs (163 atoms): 2,089 to 5,390 s each on 4 vCPUs (AMD EPYC, Intel Xeon).", "r²SCAN relaxation, 128 runs (163 atoms): 116 to 1,160 s each on 16 vCPUs (AMD EPYC, Intel Xeon).", "HSE06 single point, 4 runs (163 atoms): 442 to 1,558 s each on 16 vCPUs (AMD EPYC, Intel Xeon)."]}